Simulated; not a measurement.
{"formula": "V2CrSi", "space_group": "Ama2", "property": "relaxed structure and formation energy", "method": {"name": "r²SCAN", "program": "dft", "known_error": "On alloys and other crystals with few anions or none in our tests, it missed measured formation enthalpies by 0.05 eV per atom and volumes by 1.5% on average. Its competing phases and elements may have used one too. Put on one zero, their energies agreed within 0.13 meV per atom in nine of ten, but about one magnetic run in fifty ended in another state."}, "notes": ["A learned potential took the relaxation's first steps, and DFT finished it. No distortion of lower symmetry was looked for, except any that an order of spins or orbitals brings, so the crystal may be unstable against one.", "The hull is built from a list of measured and predicted phases of these elements, in the same method. Most of those were relaxed by a learned potential and then loosely by DFT, which in a few left the potential's cell as it was.", "In our tests the cohesive energies of 22 transition metals missed by 0.4 eV per atom on average, and a compound carries its elements' errors in proportion.", "The states at the Fermi level are averaged over about 0.1 eV.", "A label such as V1 counts that element's sites, in the structure's order.", "The formation energy is relative to bcc V, antiferromagnetic bcc Cr and diamond Si.", "Our list of phases has no other structure of this formula, so none was compared.", "r²SCAN puts the magnetic metals Cr, Fe and Co too low in energy beside many of their compounds, so one that has been made can seem unstable, most of all where that element is among its competing phases. In our tests, the formation energies of CoSb, Co₂P, Zr₂Co, HfCo₂, FeGe, FeSi and Cr₃Si lay about 0.1 to 0.2 eV per atom above measured ones, but those of Pt's alloys with Cr or Fe (CrPt₃, FePt, FePt₃ and Fe₃Pt) lay about as far below."], "values": {"formation_energy_eV_per_atom": -0.44, "energy_above_hull_meV_per_atom": 0, "cohesive_energy_eV_per_atom": 4.81, "band_gap_eV": 0.0, "states_at_fermi_level_per_eV_per_atom": 0.46, "unenhanced_sommerfeld_coefficient_mJ_per_K2_per_mol_of_atoms": 1.07, "density_g_per_cm3": 6.19, "volume_Å3_per_atom": 12.2, "magnetic_order": "none", "dimensions_of_bonding": 3, "is_polar": true, "nearest_neighbours_Å": {"V–Cr": 2.3, "V–V": 2.3, "Cr–Si": 2.57}, "neighbours": {"V1": "6 V (2 at 2.30, 2 at 2.82 and 2 at 2.83 Å, the nearest two 180° apart), 4 Si (2 at 2.57 and 2 at 2.58 Å) and 4 Cr (2 at 2.81 and 2 at 2.82 Å)", "V2": "4 Cr (1 at 2.30, 1 at 2.31 and 2 at 2.82 Å), 4 Si (3 at 2.57 and 1 at 2.58 Å) and 6 V (4 at 2.82 and 2 at 2.83 Å)", "Cr": "8 V (2 at 2.30 to 2.31 and 6 at 2.81 to 2.82 Å), 4 Si (2 at 2.57 and 2 at 2.58 Å) and 2 Cr at 2.82 Å", "Si": "4 Cr (2 at 2.57 and 2 at 2.58 Å) and 8 V (5 at 2.57 and 3 at 2.58 Å) [icosahedron]"}, "shortest_distances_of_other_pairs_Å": {"Si–Si": 3.99}, "lowest_mixture_of_other_formulas": [{"formula": "V5Si3", "space_group": "I4/mcm", "share_of_atoms": 0.5, "formation_energy_eV_per_atom": -0.622, "structure_is_from": "the Materials Project"}, {"formula": "V3Si", "space_group": "Pm-3n", "share_of_atoms": 0.25, "formation_energy_eV_per_atom": -0.509, "structure_is_from": "the Materials Project"}, {"formula": "Cr", "share_of_atoms": 0.25}], "energy_above_that_mixture_meV_per_atom": -1}, "structure": {"cell": {"a": 4.593, "b": 6.521, "c": 6.517}, "sites": [["V", "4a", 0, 0, 0], ["V", "4b", 0.25, 0.1254, 0.3762], ["Cr", "4b", 0.25, 0.3745, 0.1264], ["Si", "4b", 0.25, 0.2499, 0.7505]], "relaxed_in": "r²SCAN", "before_relaxation": {"source": "a calculated one from the Open Quantum Materials Database", "space_group": "Ama2", "cell": {"a": 4.599, "b": 6.534, "c": 6.532}, "sites": [["V", "4a", 0, 0, 0], ["V", "4b", 0.25, 0.1253, 0.3757], ["Cr", "4b", 0.25, 0.3749, 0.1259], ["Si", "4b", 0.25, 0.2496, 0.7504]]}}, "notes_on_the_results": {"notes": ["The relaxed crystal is itself among the listed phases, one from OQMD.", "No lower state came from starting with parallel or opposed spins."]}, "run_times": {"relaxation_and_ground_state": ["The learned potential PET-OMat, first guess at the structure, which DFT may not use (8 atoms): 9 s on 4 vCPUs (AMD EPYC).", "r²SCAN single point, 13 runs (8 atoms): from 9 s (320 k-points, light settings) to 46 s (320 k-points, spin-polarised, light settings) on 4 vCPUs (AMD EPYC), summing to 5.2 min.", "r²SCAN single point, 13 runs (spin-polarised, light settings): from 12 s (16 atoms, 160 k-points) to 1.7 min (32 atoms, 96 k-points) on 16 vCPUs (AMD EPYC), summing to 5.8 min.", "r²SCAN relaxation, 9 runs: from 12 s (8 atoms, 360 k-points, 6 steps) to 1.7 min (8 atoms, 320 k-points, spin-polarised, 11 steps) on 16 vCPUs (AMD EPYC), summing to 8.8 min.", "r²SCAN single point, 5 runs (8 atoms, spin-polarised, light settings): from 59 s to 77 s (both of those: 250 k-points) on 4 vCPUs (AMD EPYC), summing to 5.8 min.", "r²SCAN single point, 4 runs (spin-polarised, light settings): from 22 s (16 atoms, 144 k-points) to 46 s (8 atoms, 250 k-points) on 16 vCPUs (AMD EPYC), summing to 2.0 min.", "r²SCAN single point with band energies (8 atoms, 432 k-points, bands at 329 k-points): 17 s on 16 vCPUs (AMD EPYC).", "Together these used 5.3 vCPU-hours."]}}